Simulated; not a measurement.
{"formula": "PbO2", "space_group": "P4_2/mnm", "property": "plasma frequency and Fermi velocity", "method": {"name": "r²SCAN", "program": "The DFT code and BoltzTraP2 26.3.1", "known_error": "In our tests on 28 metals, its plasma frequencies missed the measured ones by 13% in the median and were mostly too high, most of all in the magnets Fe and FeSn, at 1.7 and 2.6 times the measured."}, "notes": ["BoltzTraP2 interpolated the bands from 7131 irreducible k-points. The sums over the Fermi surface are at 300 K, without spin–orbit coupling. The plasma frequency is Drude's, unscreened. All electrons are taken to have one mean free path λ, which isn't calculated. Correlations that make electrons heavier are left out."], "caution": "Some of these results are doubtful; see the notes after them.", "values": {"plasma_frequency_eV": 0.67, "rms_fermi_velocity_1e5_m_per_s": 2.29, "resistivity_times_mean_free_path_1e-16_ohm_m2": 338, "lowest_plasma_frequency_eV": 0.65, "highest_plasma_frequency_eV": 0.71, "resistivity_times_mean_free_path_along_best_axis_1e-16_ohm_m2": 318, "resistivity_times_mean_free_path_along_worst_axis_1e-16_ohm_m2": 349}, "structure": {"cell": {"a": 4.987, "c": 3.403}, "sites": [["Pb", "2a", 0, 0, 0], ["O", "4f", 0.3073, 0.3073, 0]], "relaxed_in": "r²SCAN", "starting_structure": "a calculated one from the Open Quantum Materials Database"}, "ground_state": {"method": "r²SCAN", "program": "dft", "energy_above_hull_meV_per_atom": 0, "magnetic_order": "none"}, "notes_on_the_results": {"notes": ["The plasma frequency is 0.65 eV in the ab plane and 0.71 along c, with a root mean square of 0.67. On their own k-mesh, these sums have 0.046 states per eV and atom at the Fermi level.", "The resistivity times λ is 349 × 10⁻¹⁶ Ω m² in the ab plane and 318 along c, with a harmonic mean of 338.", "In this method it has few carriers, whose number rests on a slight overlap of the bands, so these figures are only rough.", "The remaining notes are on the crystal's structure and ground state.", "The crystal's relaxation began in space group Pnnm with 6 atoms in the primitive cell, and ended within 0.03 Å of the higher symmetry of space group P4_2/mnm.", "The ground state's bands, in r²SCAN, touch or overlap only slightly, and that functional can close a real gap."]}, "run_times": {"this_property": ["r²SCAN single point with band energies, 5 runs (6 atoms, 504 k-points): from 12 s (bands at 156 k-points) to 14 s (bands at 320 k-points) on 4 vCPUs (AMD EPYC), summing to 66 s.", "r²SCAN single point with band energies, 6 runs (6 atoms, 504 k-points): from 9 s (bands at 980 k-points) to 21 s (bands at 2,660 k-points) on 16 vCPUs (AMD EPYC), summing to 80 s.", "BoltzTraP2, band interpolation and Boltzmann transport, 4 runs (6 atoms, 3 bands): from 4 s (156 irreducible k-points) to 39 s (2,660 irreducible k-points) on 4 vCPUs (Intel Xeon), summing to 54 s.", "BoltzTraP2, band interpolation and Boltzmann transport (6 atoms, 3 bands, 7,131 irreducible k-points): 2.5 min on 32 vCPUs (Intel Xeon).", "Together these used 1.8 vCPU-hours."]}}